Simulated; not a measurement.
{"formula": "CaTe3O8", "space_group": "C2/c", "property": "spin–orbit splittings at the band edges", "method": {"name": "r²SCAN with spin–orbit coupling", "program": "dft", "known_error": "In our tests on 11 semiconductors with no atom heavier than tellurium, r²SCAN's split-off energies were typically 5% under the measured ones (in Carrier and Wei, arXiv:cond-mat/0403409), while its gaps are usually too narrow, and its spin splittings have had only one test against measurement (Sakano et al., arXiv:1205.3005)."}, "notes": ["The bands, and so the gap, were made self-consistent with spin–orbit coupling, with no atom moved.", "The crystal has an inversion, which with time reversal keeps every level twofold, so no band's spins are split.", "Coordinates of k are in the reciprocal axes of the conventional cell.", "The remaining notes are on the crystal's structure and ground state.", "The gap in r²SCAN is typically 20 to 30% too narrow, by our tests."], "values": {"r²SCAN_gap_without_the_coupling_eV": 2.92, "r²SCAN_gap_with_the_coupling_eV": 2.88, "valence_top_at": "near k = (0.83, 0.26, −0.69)", "conduction_bottom_at": "zone-boundary point k = (1, 0, 0)", "valence_spin_splitting_meV": 0, "valence_spin_splitting_coefficient_α_eV_Å": 0, "conduction_spin_splitting_meV": 0, "conduction_spin_splitting_coefficient_α_eV_Å": 0}, "structure": {"cell": {"a": 12.578, "b": 5.691, "c": 10.031, "beta": 115.73}, "sites": [["Ca", "4e", 0, 0.4384, 0.25], ["Te", "4a", 0, 0, 0], ["Te", "8f", 0.2162, 0.0878, 0.8581], ["O", "8f", 0.0806, 0.2178, 0.662], ["O", "8f", 0.0988, 0.242, 0.1178], ["O", "8f", 0.1047, 0.0919, 0.4078], ["O", "8f", 0.1843, 0.3955, 0.9103]], "relaxed_in": "r²SCAN", "starting_structure": "a measured one from the Crystallography Open Database"}, "ground_state": {"method": "r²SCAN", "program": "dft", "energy_above_hull_meV_per_atom": 0, "magnetic_order": "none"}, "notes_on_the_results": {"notes": ["Without the coupling, neither edge is a threefold level that lies clear of the other bands, so no split-off energy is given.", "The remaining notes are on the crystal's structure and ground state.", "An estimate puts this formula's other structure higher. It rests on a stored DFT result in the DFT code's r²SCAN+rVV10, shifted by a fit to the scale of the DFT code's r²SCAN. Only the shift depends on a structure that a learned potential relaxed."]}, "run_times": {"this_property": ["r²SCAN+SOC single point with band energies (24 atoms, 30 k-points, with a search for the band edges over many further k-points): 13 min on 16 vCPUs (AMD EPYC)."]}}